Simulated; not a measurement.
{"material": "amorphous Si₉₃Sr₇ oxynitride with 67% N", "nominal_atomic_percent": {"N": 39.6, "O": 19.51, "Si": 38.03, "Sr": 2.86}, "how_its_cells_were_made": "The learned potential PET-MAD-S 1.6 cooled 6 melts of about 100 atoms (starting temperature 3700 to 4400 K) at 82 to 97 K/ps, with its pressure corrected to DFT's, to 45% of their starting temperature, and then to 300 K in a few ps. VASP, in r²SCAN+rVV10 without spin, then relaxed each glass's atoms and volume at 0 K. Springs kept the hot anions from pairing. So fast a quench leaves more disorder than a real glass has, and the composition may really crystallise or unmix.", "cell": "Number 6 of 6. One cell's values scatter about the glass's.", "atoms_in_the_cell": {"N": 38, "O": 20, "Si": 37, "Sr": 3}, "structure": {"method": "A learned potential's quench, last relaxed in r²SCAN+rVV10 by our DFT code.", "cubic_cell_side_angstrom": 10.677, "positions_angstrom": {"N": [[0.98, 8.98, 7.39], [0.8, 3.43, 0.89], [10.23, 5.39, 2.25], [5.86, 3.76, 5.43], [7.04, 1.1, 4.32], [7.27, 2.86, 8.66], [9.58, 9.72, 2.14], [1.91, 7.98, 9.84], [0.48, 5.76, 10.45], [1.6, 6.01, 4.64], [10.49, 0.76, 7.06], [6.08, 0.33, 9.15], [4.31, 2.23, 8.0], [6.5, 1.26, 6.7], [4.54, 6.24, 5.08], [7.58, 9.43, 0.17], [3.15, 4.33, 6.39], [2.41, 0.37, 5.9], [6.27, 10.11, 2.35], [1.87, 2.29, 7.92], [7.5, 4.91, 2.26], [0.52, 3.47, 5.84], [8.43, 2.97, 5.94], [0.43, 10.0, 4.53], [10.12, 7.5, 4.03], [4.79, 9.04, 10.67], [3.23, 10.36, 8.64], [8.64, 9.57, 8.32], [8.93, 0.92, 9.72], [9.79, 3.05, 3.34], [5.07, 10.31, 4.9], [6.51, 5.44, 10.16], [2.76, 4.59, 9.25], [9.05, 7.34, 6.57], [2.07, 3.73, 3.46], [8.78, 3.73, 0.24], [0.93, 7.78, 2.07], [9.82, 3.23, 8.3]], "O": [[1.12, 1.38, 2.86], [3.43, 7.35, 3.21], [2.65, 5.41, 1.2], [7.14, 9.22, 6.18], [3.01, 8.44, 5.57], [8.24, 7.39, 1.58], [4.84, 1.67, 2.77], [9.19, 5.11, 4.63], [3.56, 3.14, 1.2], [6.24, 2.89, 0.85], [7.53, 6.92, 4.16], [2.92, 10.24, 3.52], [7.99, 5.2, 7.71], [9.99, 8.13, 10.56], [5.33, 5.42, 7.63], [0.61, 10.42, 9.52], [4.59, 4.86, 2.83], [6.89, 7.47, 8.25], [4.3, 1.01, 0.2], [5.78, 7.05, 2.33]], "Si": [[3.21, 4.28, 2.28], [3.01, 7.03, 4.79], [6.07, 9.36, 0.95], [4.85, 4.87, 6.1], [0.79, 2.95, 2.57], [7.65, 10.39, 9.46], [3.08, 3.54, 8.0], [0.76, 10.18, 6.27], [7.96, 8.34, 7.32], [8.92, 6.9, 5.02], [10.23, 4.64, 0.67], [3.49, 9.89, 5.05], [1.63, 0.38, 3.99], [5.66, 0.44, 3.47], [8.99, 4.58, 2.99], [5.99, 1.77, 8.2], [8.93, 8.73, 0.96], [4.73, 6.38, 3.38], [6.56, 10.63, 5.7], [6.81, 2.44, 5.46], [1.84, 4.61, 10.62], [1.73, 9.37, 8.89], [0.53, 6.52, 3.17], [0.78, 7.5, 0.31], [7.31, 6.61, 2.58], [3.03, 1.07, 7.62], [8.77, 2.59, 9.55], [4.81, 2.14, 1.22], [7.12, 4.34, 0.57], [9.98, 10.65, 8.57], [8.29, 3.64, 7.5], [0.31, 2.41, 7.31], [9.71, 3.48, 5.03], [4.54, 10.45, 9.81], [10.56, 8.9, 3.18], [1.93, 4.34, 5.15], [6.7, 5.83, 8.51]], "Sr": [[0.41, 6.61, 7.92], [8.36, 1.06, 2.04], [4.16, 6.72, 10.15]]}}, "density": {"method": "The volume that VASP's r²SCAN+rVV10 gave after the learned potential's quench.", "known_error": "It was 4% from the measured density (root mean square) in 45 oxide glasses and dense films.", "g_per_cm3": 2.94}, "thermal_conductivity": {"method": "Calculated by the harmonic theory of Allen and Feldman, in r²SCAN+rVV10 without spin, by our plane-wave PAW DFT code. That relaxed the cell's atoms again at its volume, to 0.003 eV/Å, and found its force constants by perturbation theory, at 500 eV and Γ. They were interpolated to 4×4×4 wavevectors, with the long-ranged forces of the Born charges. A mode's diffusivity sums its couplings to the others by the heat flux, and we gave that sum's delta function a Gaussian's standard deviation of 1.7 meV, which is four spacings of the lower half of the modes. The modes have Bose–Einstein statistics, and the structure is frozen at every temperature. Anharmonicity, the long free paths of sound waves, any electrons' heat and a film's interfaces are left out.", "known_error": "It usually reads low, and it failed its check on films. For about 55 bulk oxide glasses at room temperature, it gave a median 0.8 of the measured value, and 0.65 to 1.1 for eight in ten. About a quarter of those were measured as diffusivities, which we multiplied by our own heat capacities. For 19 oxide and nitride films the median was 0.8 too, but that range was 0.5 to 1.6, and it predicted the changes between one laboratory's films no better than assuming none. In–Zn and In–Ga–Zn oxides read 0.45 to 0.75, and no oxide of Hf or Zr could be checked. Other temperatures are nearly unchecked, and the cold values can be much lower still, as Si₃N₄'s was at 100 K.", "at_300_k_w_per_m_k": 1.03, "along_x_y_and_z_at_300_k_w_per_m_k": [1.03, 1.01, 1.05], "by_temperature_w_per_m_k": {"100 K": 0.411, "150 K": 0.636, "200 K": 0.805, "250 K": 0.931, "300 K": 1.03, "400 K": 1.16, "500 K": 1.24, "600 K": 1.29}}, "dielectric_response": {"method": "Perturbation theory in r²SCAN+rVV10 by our DFT code, on a shifted 2×2×2 mesh, with the ions' part from the harmonic modes at Γ. One soft mode can dominate that part in a cell.", "known_error": "These weren't themselves checked against measurements. In 356 oxide cells both constants were a median 2% above those of a method in VASP, whose static constant erred by about 25% against measured oxides. That one was 1.6 to 1.8 times too high for five of nine films with much La or Zr, and only 0.4 to 0.6 of the four highest measured constants, those of Nb₂O₅, SrTa₂O₆, LaLuO₃ and a bismuth borate.", "electronic_dielectric_constant": 3.41, "static_dielectric_constant": 7.52, "mean_born_charges_e": {"N": -2.29, "O": -1.88, "Si": 3.16, "Sr": 2.54}}, "run_times": ["r²SCAN+rVV10 relaxation, perturbation theory with a field and Allen–Feldman sums in our DFT code (98 atoms): 352 s on 16 vCPUs (AMD EPYC)."]}